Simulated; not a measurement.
{"formula": "Sr2ZnGe2OS6", "space_group": "P-42_1m", "property": "quasiparticle band gap", "method": {"name": "G₀W₀ from r²SCAN, without phonons or spin–orbit coupling, but for the values that name the coupling", "program": "dft", "known_error": "In our tests on 25 oxides such as SnO₂, CaO and LaAlO₃, G₀W₀ from r²SCAN missed 12 measured band gaps by 0.4 eV on average, either way, and lay 0.3 above 13 edges of absorption."}, "notes": ["For the gap with spin–orbit coupling, each band edge is moved as the coupling moves it in r²SCAN.", "Excitons absorb light below this gap: by some tens of meV in a covalent semiconductor, by up to several tenths of an eV in an oxide, and by 1 to 4 eV where molecular ions or separate groups, such as NO₂⁻ or VO₄³⁻, hold them.", "The DFT code gives the quasiparticle levels, and our own scripts extrapolate them in plane waves and k-points and interpolate them onto a denser mesh of k-points."], "caution": "Some of these results are doubtful; see the notes after them.", "values": {"band_gap_eV": 4.33, "gap_type": "indirect, but nearly direct", "valence_top_at": "M", "conduction_bottom_at": "Γ", "least_direct_gap_eV": 4.37, "least_direct_gap_at": "Γ", "numerical_error_eV": 0.06, "quasiparticle_weight_at_valence_top": 0.78, "quasiparticle_weight_at_conduction_bottom": 0.81, "gap_between_the_same_states_in_r²SCAN_eV": 2.87, "gap_between_the_same_states_with_bare_exchange_eV": 10.1, "band_gap_with_spin_orbit_eV": 4.33, "least_direct_gap_with_spin_orbit_eV": 4.35}, "measured": ["Measured: band gap 3.73 eV (optical).", "Measured: band gap 3.3 eV (tetragonal).", "Measured: band gap 3.3 eV (powder, 295 K, diffuse reflectance)."], "structure": {"cell": {"a": 9.443, "c": 6.205}, "sites": [["Sr", "4e", 0.1584, 0.6584, 0.4998], ["Zn", "2a", 0, 0, 0], ["Ge", "4e", 0.3735, 0.8735, 0.0768], ["O", "2c", 0, 0.5, 0.8047], ["S", "4e", 0.3658, 0.8658, 0.7306], ["S", "8f", 0.0625, 0.1759, 0.7568]], "relaxed_in": "r²SCAN", "starting_structure": "a measured one from the Crystallography Open Database"}, "ground_state": {"method": "r²SCAN", "program": "dft", "energy_above_hull_meV_per_atom": 0, "band_gap_eV": 2.87, "magnetic_order": "none"}, "notes_on_the_results": {"notes": ["Other k-points, in another valley or along a flat band, lie so near an edge in energy that whether the gap is direct is too close to tell. Taken at face value, the valence band is 0.05 eV lower at Γ than at M.", "On 16 k-points, with the screening and the empty bands cut off at 100 eV, G₀W₀'s gap is an unconverged 4.35 eV. Extrapolating the mesh, from 8 and 16 points, changes that by 0.00 eV. Extrapolating the basis, by runs with harder PAW files and cutoffs of up to 260 eV on a coarser mesh, and by a remainder that is fitted to higher cutoffs in small cells, changes it by −0.02 eV. The numerical error is about ±0.06 eV, mostly from the basis.", "Spin–orbit coupling changes r²SCAN's gap by under 0.02 eV."]}, "run_times": {"this_property": ["G₀W₀@r²SCAN quasiparticle energies with their ground state, 3 runs (24 atoms): from 85 s (8 k-points, 1,359 bands, 100 eV screening cutoff) to 3.5 min (16 k-points, 1,359 bands, 100 eV screening cutoff) on 16 vCPUs (Intel Xeon), summing to 7.3 min.", "G₀W₀@r²SCAN quasiparticle energies with their ground state, 2 runs (24 atoms, 2 k-points): 89 s (1,359 bands, 100 eV screening cutoff) and 3.2 min (1,462 bands, 105 eV screening cutoff) on 4 vCPUs (Intel Xeon).", "G₀W₀@r²SCAN quasiparticle energies with their ground state (24 atoms, 2 k-points, 5,378 bands, 260 eV screening cutoff): 2.5 min on 60 vCPUs (Intel Xeon).", "r²SCAN single point with band energies (24 atoms, 16 k-points, bands at 2 k-points): 16 s on 4 vCPUs (Intel Xeon).", "r²SCAN+SOC single point with band energies (24 atoms, 16 k-points, with a search for the band edges over many further k-points): 34 s on 16 vCPUs (Intel Xeon).", "Together these used 5.0 vCPU-hours."]}}